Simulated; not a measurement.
{"formula": "C15H13N5O2", "space_group": "Pc", "property": "relaxed structure and formation energy", "method": {"name": "r²SCAN+rVV10", "program": "dft", "known_error": "On molecular and organic crystals with hydrogen in our tests, none with a Hubbard U, it put 14 formation energies 0.1 eV per atom below their measured enthalpies, and made volumes 5% too small, on average. Its competing phases and elements may have used any of our builds. Put on one zero, their energies agreed within 0.13 meV per atom in nine of ten, but about one magnetic run in fifty ended in another state."}, "notes": ["The hull is built from a list of measured and predicted phases of these elements, in the same method. Most of those were relaxed by a learned potential and then loosely by DFT, which in a few left the potential's cell as it was.", "The formation energy leaves out zero-point energy, which matters with so much hydrogen, and in our tests those of compounds rich in N–H bonds lay 0.06 to 0.19 eV per atom below their measured enthalpies.", "The cohesive energy is relative to free atoms, and not to free molecules.", "An organic compound can lie far above the hull and still keep, since its bonds change only over high barriers.", "The groups are judged by their atoms' distances, and leave out bonds to metals.", "A label such as C1 counts that element's sites, in the structure's order.", "The formation energy is relative to graphite, H₂ molecules, O₂ molecules and N₂ molecules.", "Our list of phases has no other structure of this formula, so none was compared.", "In a crystal of molecules, the gap in r²SCAN+rVV10 was typically 35 to 45% narrower than by G₀W₀ in our tests."], "values": {"formation_energy_eV_per_atom": -0.068, "energy_above_hull_meV_per_atom": 262, "cohesive_energy_eV_per_atom": 5.09, "band_gap_eV": 2.75, "gap_is_direct": false, "least_direct_gap_eV": 3.0, "density_g_per_cm3": 1.43, "volume_Å3_per_atom": 9.81, "magnetic_order": "none", "covalent_groups_of_non_metals_per_formula_unit": {"C15H13N5O2": 1}, "dimensions_of_bonding": 0, "is_polar": true, "nearest_neighbours_Å": {"H–O": 0.99, "H–N": 1.04, "C–H": 1.08, "C–O": 1.23, "C–N": 1.29, "N–N": 1.3, "C–C": 1.38}, "neighbours": {"C1, C2, C3, C4, C5, C6, C7 and C14": "1 H at 1.08 to 1.09 Å and 2 C at 1.38 to 1.41 Å (C–C–C 115 to 122°)", "C8 and C9": "1 N at 1.36 to 1.37 Å and 2 C at 1.40 Å", "C10": "1 O at 1.23 Å, 1 N at 1.35 Å (O–C–N 122°) and 1 C at 1.52 Å", "C11": "2 H at 1.09 Å (109° apart), 1 N at 1.44 Å and 1 C at 1.52 Å (N–C–C 112°)", "C12": "1 H at 1.09 Å, 1 N at 1.29 Å and 1 C at 1.44 Å (N–C–C 121°)", "C13": "3 C (1 at 1.40, 1 at 1.41 and 1 at 1.44 Å)", "C15": "1 O at 1.35 Å and 2 C at 1.39 and 1.41 Å", "H1, H2, H3, H4, H5, H6, H7, H9, H10, H11 and H13": "1 C at 1.08 to 1.09 Å", "H8": "1 N at 1.04 Å, facing 1 N at 1.83 Å (N–H···N 177°)", "H12": "1 O at 0.99 Å, facing 1 N at 1.72 Å (O–H···N 148°)", "O1": "1 C at 1.23 Å", "O2": "1 H at 0.99 Å and 1 C at 1.35 Å", "N1 and N5": "1 N at 1.30 to 1.36 Å and 1 C at 1.29 to 1.37 Å (N–N–C 109 to 117°)", "N2": "1 N at 1.35 Å and 2 C at 1.36 and 1.44 Å", "N3": "2 N at 1.30 and 1.35 Å (109° apart)", "N4": "1 H at 1.04 Å, 1 C at 1.35 Å and 1 N at 1.36 Å (C–N–N 120°)"}, "lowest_mixture_of_other_formulas": [{"formula": "C", "share_of_atoms": 0.386}, {"formula": "NH4CH2O2N", "space_group": "Ibam", "share_of_atoms": 0.314, "formation_energy_eV_per_atom": -0.731, "structure_is_from": "the Materials Project"}, {"formula": "NH3", "space_group": "P2_13", "share_of_atoms": 0.229, "formation_energy_eV_per_atom": -0.365, "structure_is_from": "the Materials Project"}, {"formula": "C3H6N6", "space_group": "P2_1/c", "share_of_atoms": 0.071, "formation_energy_eV_per_atom": -0.23}], "energy_above_that_mixture_meV_per_atom": 262}, "structure": {"cell": {"a": 10.338, "b": 4.401, "c": 15.752, "beta": 106.68}, "sites": [["C", "2a", 0, 0.0106, 0], ["C", "2a", 0.0002, 0.1162, 0.1505], ["C", "2a", 0.055, 0.1588, 0.0807], ["C", "2a", 0.1849, 0.4641, 0.398], ["C", "2a", 0.1904, 0.3791, 0.8209], ["C", "2a", 0.2844, 0.2633, 0.4414], ["C", "2a", 0.2952, 0.417, 0.7837], ["C", "2a", 0.39, 0.2188, 0.4038], ["C", "2a", 0.3948, 0.3766, 0.3272], ["C", "2a", 0.5167, 0.2061, 0.159], ["C", "2a", 0.5733, 0.3734, 0.2466], ["C", "2a", 0.7259, 0.4465, 0.5481], ["C", "2a", 0.8347, 0.2322, 0.5601], ["C", "2a", 0.8914, 0.1823, 0.4904], ["C", "2a", 0.8905, 0.0779, 0.6411], ["H", "2a", 0.0422, 0.0431, 0.9453], ["H", "2a", 0.0408, 0.234, 0.2129], ["H", "2a", 0.1407, 0.31, 0.0893], ["H", "2a", 0.0994, 0.5017, 0.4235], ["H", "2a", 0.1093, 0.2236, 0.7901], ["H", "2a", 0.2822, 0.1442, 0.5011], ["H", "2a", 0.3006, 0.2915, 0.7256], ["H", "2a", 0.5432, 0.1767, 0.0336], ["H", "2a", 0.5572, 0.3825, 0.7363], ["H", "2a", 0.6816, 0.3301, 0.2718], ["H", "2a", 0.693, 0.4317, 0.9851], ["H", "2a", 0.7667, 0.2658, 0.6922], ["H", "2a", 0.8485, 0.3016, 0.4285], ["O", "2a", 0.4298, 0.0087, 0.1483], ["O", "2a", 0.841, 0.1156, 0.7108], ["N", "2a", 0.4999, 0.0309, 0.4282], ["N", "2a", 0.5108, 0.2756, 0.3124], ["N", "2a", 0.571, 0.0652, 0.3731], ["N", "2a", 0.5715, 0.2884, 0.0944], ["N", "2a", 0.671, 0.5011, 0.1107]], "relaxed_in": "r²SCAN+rVV10", "before_relaxation": {"source": "a measured one from the Crystallography Open Database", "space_group": "Pc", "cell": {"a": 10.644, "b": 4.483, "c": 15.807, "beta": 105.67}, "sites": [["C", "2a", 0, 0.0109, 0], ["C", "2a", 0.003, 0.0985, 0.1496], ["C", "2a", 0.0542, 0.1491, 0.0802], ["C", "2a", 0.2045, 0.45, 0.3952], ["C", "2a", 0.2096, 0.403, 0.8189], ["C", "2a", 0.2974, 0.2533, 0.4376], ["C", "2a", 0.3122, 0.4388, 0.7827], ["C", "2a", 0.4013, 0.2112, 0.4003], ["C", "2a", 0.4076, 0.3604, 0.325], ["C", "2a", 0.53, 0.2104, 0.1577], ["C", "2a", 0.5843, 0.3635, 0.2444], ["C", "2a", 0.7381, 0.4458, 0.5497], ["C", "2a", 0.8435, 0.2367, 0.5605], ["C", "2a", 0.8958, 0.1772, 0.491], ["C", "2a", 0.8987, 0.0964, 0.6399], ["H", "2a", 0.0342, 0.0459, 0.9527], ["H", "2a", 0.038, 0.1943, 0.203], ["H", "2a", 0.1253, 0.2761, 0.0868], ["H", "2a", 0.1345, 0.4878, 0.4184], ["H", "2a", 0.1414, 0.2766, 0.7915], ["H", "2a", 0.2923, 0.1532, 0.4881], ["H", "2a", 0.3174, 0.3347, 0.7329], ["H", "2a", 0.5588, 0.2127, 0.0421], ["H", "2a", 0.5734, 0.4226, 0.7364], ["H", "2a", 0.6769, 0.3222, 0.2654], ["H", "2a", 0.7078, 0.4569, 0.9961], ["H", "2a", 0.7925, 0.2523, 0.7002], ["H", "2a", 0.8594, 0.2672, 0.437], ["O", "2a", 0.4442, 0.0222, 0.1458], ["O", "2a", 0.8546, 0.137, 0.7121], ["N", "2a", 0.5078, 0.0258, 0.4255], ["N", "2a", 0.52, 0.2652, 0.3094], ["N", "2a", 0.5788, 0.0628, 0.3701], ["N", "2a", 0.5854, 0.2905, 0.0936], ["N", "2a", 0.6843, 0.4967, 0.1113]]}}, "measured": ["Measured at 298 K: a = 10.644 Å, b = 4.483 Å, c = 15.807 Å and β = 105.67° (Acta Crystallographica E, 2007; COD 2216348). The relaxed volume is 5.5% smaller. In the measured cell, the relaxed fractional coordinates put every atom but H within 0.15 Å of its measured place, and every H within 0.33 Å. A measured place of H is often rough, above all where it was found with X-rays, which hardly see H and put it too near the atom that it is bonded to."], "notes_on_the_results": {"notes": ["DFT reaches this structure both by itself and after a learned potential has taken the relaxation's first steps. No distortion of lower symmetry was looked for, except any that an order of spins or orbitals brings, so the crystal may be unstable against one.", "Its volume ends 5% smaller than in the measured structure from which it began. The calculation leaves out thermal and zero-point expansion.", "The strongest bonds, judged by their lengths, form separate C₁₅H₁₃O₂N₅ groups, and the shortest contact between those is H–N at 1.83 Å. Between atoms other than H it is N–N at 2.88 Å.", "No moments survive from a start with parallel spins.", "The band gap is indirect, from the zone-boundary point k = (0.5, 0.5, 0) to Γ. The least direct gap lies at Γ. Here k is in the reciprocal axes of the conventional cell."]}, "run_times": {"relaxation_and_ground_state": ["The learned potential PET-MAD, first guess at the structure, which DFT may not use (70 atoms): 54 s on 4 vCPUs (AMD EPYC).", "r²SCAN+rVV10 single point, 2 runs (70 atoms, 16 k-points, spin-polarised): 16 to 19 s each on 16 vCPUs (AMD EPYC).", "r²SCAN+rVV10 relaxation, 4 runs (70 atoms): from 27 s (15 k-points, 15 steps) to 45 s (15 k-points, 7 steps) on 16 vCPUs, summing to 2.3 min.", "r²SCAN+rVV10 single point with band energies, 2 runs (70 atoms, 16 k-points): 14 s (bands at 21 k-points) and 23 s (bands at 45 k-points) on 16 vCPUs (AMD EPYC).", "Together these used 60 vCPU-minutes."]}}